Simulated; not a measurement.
{"formula": "Mo3B2", "space_group": "P4/mbm", "property": "lattice thermal conductivity", "of": {"temperature_K": 300}, "method": {"name": "the phonons' Boltzmann equation with three-phonon, four-phonon and isotope scattering but none by electrons, and wave-like tunnelling between branches, on forces from r²SCAN", "program": "The DFT code, phono3py 4.13 and FourPhonon 1.3, with our own scripts for the force constants", "known_error": "In our test on six metals, against the lattice's part in published calculations that have the electrons' scattering, three came within 15% and three were about 2 to 4 times too high, and four carbides and nitrides that we checked for their high values were 4 to 9 times too high."}, "notes": ["The conductivity is a mean over directions, for the perfect lattice as it is at 0 K, whether or not that survives to this temperature.", "The force constants were fitted to the forces in 82 randomly displaced supercells, without the long-range forces of Born charges, which need a gap.", "In r²SCAN the crystal has no gap, or one of under 0.1 eV. Heat that electrons carry, which is most of a good metal's, is left out, and so is their scattering of phonons. In our test, InAs, InSb and black phosphorus, whose calculated gaps are under 0.1 eV, came within 13% of their measured conductivities. Cu, TiC and θ-TaN came within 15% of the lattice's part in published calculations that have that scattering, but W was 4 times as high. Al was about 2 to 3.5 times as high as published even without it. TiN, HfN, TaC and NbC, which were checked for their high values, were 4 to 9 times as high as published lattice parts.", "The strongest bonds set the cubic forces' share, which says little of a loosely held atom.", "The carriers' medians are weighted by the heat that each mode carries, and that of the free path needn't be the product of the other two. These medians follow whichever modes still carry the heat, so more scattering can raise them.", "Branches are counted from the lowest at each wavevector.", "The phonons' mesh has 1,215 wavevectors, and a listed mode's share of the heat is that of all its equivalent wavevectors together. The modes nearest Γ also stand for the longer waves that the mesh misses, so their shares, and those of the lowest frequencies, depend on the mesh.", "The grains' walls are taken to scatter every phonon.", "The heat capacity and the diffusivity too are the vibrations' alone.", "The supercells' electrons are smeared by 0.2 eV, which weakens any anomaly that comes from the Fermi surface.", "Wavevectors q are in the reciprocal axes of the conventional cell."], "caution": "Some of these results are doubtful; see the notes after them.", "structure": {"cell": {"a": 6.01, "c": 3.145}, "sites": [["Mo", "2a", 0, 0, 0], ["Mo", "4h", 0.1729, 0.6729, 0.5], ["B", "4g", 0.3877, 0.8877, 0]], "relaxed_in": "r²SCAN", "starting_structure": "a calculated one from the Materials Project"}, "values": {"conductivity_W_per_m_K": 32, "conductivity_by_axis_W_per_m_K": {"a": 30, "b": 30, "c": 35}, "isotopically_pure_conductivity_W_per_m_K": 76, "conductivity_in_100_nm_grains_W_per_m_K": 17, "lattice_thermal_diffusivity_mm2_per_s": 11, "isochoric_heat_capacity_MJ_per_m3_K": 2.9, "heat_carriers": {"median_free_path_nm": 71, "median_speed_km_per_s": 3.0, "median_lifetime_ps": 26, "percent_of_heat_capacity_that_carries_half_the_heat": 3.0}, "frequency_below_which_heat_is_carried_cm-1": {"50%": 127, "90%": 191}, "percent_of_heat_by_frequency_cm-1": {"0 to 50": 9, "50 to 75": 9, "75 to 100": 10, "100 to 125": 21, "125 to 150": 23, "150 to 175": 12, "175 to 200": 8, "200 to 225": 5, "over 225": 3}, "percent_of_heat_by_branch": {"1": 20, "2": 18, "3": 29, "4": 10, "5": 4, "6": 3, "7 to 30": 17}, "modes_that_carry_the_most_heat": [{"branch": 3, "at": "q = (1/9, 0, 0)", "equivalent_wavevectors": 4, "frequency_cm-1": 48, "speed_km_per_s": 7.7, "lifetime_ps": 88, "percent_of_heat": 3.4}, {"branch": 3, "at": "q = (2/9, 1/9, 1/15)", "equivalent_wavevectors": 16, "frequency_cm-1": 116, "speed_km_per_s": 6.4, "lifetime_ps": 32, "percent_of_heat": 2.4}, {"branch": 3, "at": "q = (1/9, 0, 1/15)", "equivalent_wavevectors": 8, "frequency_cm-1": 74, "speed_km_per_s": 7.5, "lifetime_ps": 29, "percent_of_heat": 2.0}, {"branch": 3, "at": "q = (1/9, 1/9, 1/15)", "equivalent_wavevectors": 8, "frequency_cm-1": 87, "speed_km_per_s": 7.2, "lifetime_ps": 31, "percent_of_heat": 1.7}, {"branch": 3, "at": "q = (1/9, 1/9, 0)", "equivalent_wavevectors": 4, "frequency_cm-1": 66, "speed_km_per_s": 7.3, "lifetime_ps": 53, "percent_of_heat": 1.6}, {"branch": 3, "at": "q = (1/9, 1/9, 2/15)", "equivalent_wavevectors": 8, "frequency_cm-1": 123, "speed_km_per_s": 6.1, "lifetime_ps": 44, "percent_of_heat": 1.4}, {"branch": 3, "at": "q = (1/9, 0, 2/15)", "equivalent_wavevectors": 8, "frequency_cm-1": 115, "speed_km_per_s": 6.3, "lifetime_ps": 40, "percent_of_heat": 1.4}, {"branch": 3, "at": "q = (2/9, 1/9, 2/15)", "equivalent_wavevectors": 16, "frequency_cm-1": 141, "speed_km_per_s": 4.8, "lifetime_ps": 35, "percent_of_heat": 1.4}], "heat_capacity_weighted_anharmonic_linewidth_percent_of_frequency": 0.14, "cubic_forces_at_classical_thermal_displacements_percent_of_harmonic": 11, "four_phonon_percent_of_heat_carrying_phonons_scattering": 4, "tunnelling_percent_of_conductivity": 0}, "ground_state": {"method": "r²SCAN", "program": "dft", "energy_above_hull_meV_per_atom": 21, "magnetic_order": "none"}, "notes_on_the_results": {"notes": ["Its phonons live so long that scattering by electrons, which is left out, may well dominate. So the conductivity may be several times too high, and fall too fast with temperature.", "The conductivity would be 4% higher without four-phonon scattering, and 1% lower in the relaxation-time approximation.", "Our own correction for the longest sound waves, which phono3py's mesh samples poorly, gives 6% of the conductivity.", "A separate calculation of its harmonic spectrum, by frozen waves, found no imaginary mode at its own wavevectors."]}, "run_times": {"this_property": ["Drawing of randomly displaced supercells: 1 s on 4 vCPUs (AMD EPYC).", "r²SCAN single point, 86 runs: from 10 s (30 atoms, 48 k-points) to 99 s (50 atoms, 48 k-points) on 16 vCPUs, summing to 56 min.", "phono3py and FourPhonon, phonon Boltzmann transport with three-phonon scattering and randomly sampled four-phonon processes, after a fit of force constants to given forces (10 atoms, 1,215 three-phonon q-points): 3.8 min on 16 vCPUs (AMD EPYC).", "Together these used 16 vCPU-hours."]}}